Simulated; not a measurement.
{"formula": "CsBe2UCl8", "space_group": "R-3", "property": "orbital make-up of the electronic states", "method": {"name": "r²SCAN+U (U = 1 eV on uranium), with Löwdin's projections of the states", "program": "dft", "known_error": "We haven't tested it with a U on an f shell, and without a U another choice of orbitals often changes a share by 10 to 60% of itself, and typically moves a centre by 0.1 eV, or by 0.3 for an early metal's d and 0.7 for a metal's p."}, "notes": ["The DFT code projects the states on free atoms' orbitals, made orthogonal by Löwdin's method, and our own script averages over energy, so counts and shares are approximate.", "A shell's centre is the mean energy of the middle 80% of its filled states, over all its element's atoms, and its marks are the means around their 10% and 90% points. Its count includes its share of the bonds, so a formally empty shell has one too.", "Energies are from the valence-band top, and states are counted down to −12 eV, or −17 for Cs 5p, U 6d and Cl 3p. A shell may have gaps between its marks, so its centre is a mean and needn't be a level. Weight in a distant band can pull a mark far out, and the centre too.", "The U lowers the filled states of the shell that it acts on and raises the empty ones, so these figures depend on its size.", "In reality the 5f states of U are much changed by spin–orbit coupling and by correlation, which are left out, so their figures are only a rough guide.", "The shares of the highest filled and the lowest empty state are means over any states that are degenerate with them. Those within 0.3 eV can differ, since a flatter band nearby can outweigh that state.", "The rest of the states lies in shells that aren't named, such as most elements' outer s, or in no orbital, as between the atoms. Most metals' empty p shells aren't projected on, so their neighbours' counts and shares take in part of that weight.", "The empty d shell of Cs isn't projected on, so the other atoms' shares take in part of that weight.", "The d shell of U is wide enough to take in part of the neighbours' states, so its weight in the filled states can be too high.", "These states are calculated without spin–orbit coupling, which would split Cs 5p.", "The remaining notes are on the crystal's structure and ground state.", "The ground state's moments on uranium are the spins alone, without the orbital moments that spin–orbit coupling brings. The real moments on uranium, and their order, may be quite different, or they may vanish.", "In our tests on UO₂, CeO₂ and CeF₃, the gap in r²SCAN+U was about 1 to 3 eV too narrow (against the measured gaps in Chen and Kaltsoyannis, J. Phys. Chem. C 126, 11426, 2022; Lukens et al., Chemical Science, 2023; and Itoh et al., Journal of Luminescence, 2009).", "With spin–orbit coupling a gap in r²SCAN+U is usually too narrow, so it needn't be nearer the real one than the gap without.", "r²SCAN+U can choose the wrong magnetic order, or give one to a crystal that really has none."], "caution": "The crystal's structure or ground state is in some doubt; see the notes after the results.", "values": {"filled_shells": {"Cs 5p": {"electrons_per_atom": 6.0, "centre_eV": -7.77, "lower_mark_eV": -7.9, "upper_mark_eV": -7.6}, "U 6d": {"electrons_per_atom": 1.5, "centre_eV": null, "lower_mark_eV": null, "upper_mark_eV": -3.3}, "U 5f": {"electrons_per_atom": 3.2, "centre_eV": -0.05, "lower_mark_eV": -1.8, "upper_mark_eV": 0.0}, "Cl 3p": {"electrons_per_atom": 5.4, "centre_eV": -3.72, "lower_mark_eV": -5.5, "upper_mark_eV": -2.4}}, "shares_within_0.3_eV_of_the_valence_band_top_percent": {"U 5f": 96, "Cl 3p": 3, "the rest": 1}, "shares_within_0.3_eV_of_the_conduction_band_bottom_percent": {"U 5f": 69, "U 6d": 22, "Cl 3p": 4, "the rest": 6}, "shares_of_the_highest_filled_state_percent": {"U 5f": 95, "Cl 3p": 5}, "shares_of_the_lowest_empty_state_percent": {"U 5f": 92, "Cl 3p": 3, "the rest": 5}, "other_spins_edge_below_the_valence_band_top_eV": 1.96, "other_spins_edge_above_the_conduction_band_bottom_eV": 0.73, "top_and_bottom_have_opposite_spins": false}, "structure": {"cell": {"a": 6.308, "c": 28.801}, "sites": [["Cs", "3a", 0, 0, 0], ["Be", "6c", 0, 0, 0.25], ["U", "3b", 0, 0, 0.5], ["Cl", "6c", 0, 0, 0.3171], ["Cl", "18f", 0.0129, 0.3127, 0.7761]], "relaxed_in": "r²SCAN+U (U = 1 eV on uranium)", "starting_structure": "a calculated one from the Alexandria database"}, "ground_state": {"method": "r²SCAN+U", "program": "dft", "energy_above_hull_meV_per_atom": 44, "magnetic_order": "ferromagnetic", "kind_of_order_is_decided_in_this_method": false}, "notes_on_the_results": {"notes": ["Part of U 6d lies far down, among the s bands, which pull its lower mark down to −16.4 eV, and can pull its centre too, which comes out at −6.43 eV, so neither is given as a value.", "The highest energy at which Cs 5p holds most of the states is −7.69 eV, and the next band begins 1.35 eV above that.", "The remaining notes are on the crystal's structure and ground state.", "The magnetic order is undecided, since the lowest states are too close to rank with confidence.", "The electrons with a U may settle in several states, and this is the lowest that a search found in this cell."]}, "run_times": {"this_property": ["r²SCAN+U single point with density of states (12 atoms, 5×5×5 k-mesh, 11×11×11 k-mesh for the density of states, spin-polarised): 1.9 min on 16 vCPUs (Intel Xeon)."]}}